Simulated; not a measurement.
{"series": "Responses to fields and strains: AlN with 3n Be on cation sites and n anion vacancies, in a cell of 48 formula units, stress-free", "what_changes": "the number n", "about": "These values are gathered from the members' own records, and the series may have further members that aren't given here. A pair of members is compared in the methods that have both. The methods disagree on it if two put it in opposite orders, each by more than any stated margin, and it's otherwise too close to tell if one is within that margin. Signs are counted likewise. A percentage is null where the mean size is within the margin. Agreement between methods doesn't show that they're right.", "quantities": [{"quantity": "the wurtzite phase's static permittivity along c", "methods_and_checks": ["DFT, for one domain at 0 K, from structures that the learned potential PET-MAD proposed. Each functional has its own relaxations. Against measurements, the static permittivity of stress-free cells in r²SCAN+rVV10 had errors of −35 to +15% (9 values) in AlN and its alloys."], "members": [{"member": "n = 0 (Al48N48)", "r²SCAN+rVV10": 9.15, "r²SCAN": 9.17, "PBEsol": 9.79, "LDA": 9.53, "HSE06": 9.15}, {"member": "n = 1 (Al45Be3N47)", "r²SCAN+rVV10": 9.36, "r²SCAN": 9.36, "PBEsol": 10.02, "LDA": 9.76, "HSE06": 9.27}, {"member": "n = 2 (Al42Be6N46)", "r²SCAN+rVV10": 9.3, "r²SCAN": 9.29, "PBEsol": 9.94, "LDA": 9.68, "HSE06": 9.19}, {"member": "n = 3 (Al39Be9N45)", "r²SCAN+rVV10": 9.11, "r²SCAN": 9.1, "PBEsol": 9.74, "LDA": 9.49, "HSE06": 8.98}], "agreement": {"margin": 0.05, "all methods": {"on_each_member's_sign": {"agree": 4, "disagree": 0}, "on_each_pair's_order": {"agree": 4, "disagree": 0, "too_close_to_tell": 2}}, "r²SCAN against r²SCAN+rVV10": {"on_each_member's_sign": {"agree": 4, "disagree": 0}, "on_each_pair's_order": {"agree": 5, "disagree": 0, "too_close_to_tell": 1}, "mean_difference": 0.0, "mean_absolute_difference_as_percent_of_the_mean_size": 0.1, "mean_absolute_difference_in_changes_between_members_as_percent_of_their_mean_size": 11.1}, "PBEsol against r²SCAN+rVV10": {"on_each_member's_sign": {"agree": 4, "disagree": 0}, "on_each_pair's_order": {"agree": 5, "disagree": 0, "too_close_to_tell": 1}, "mean_difference": 0.642, "mean_absolute_difference_as_percent_of_the_mean_size": 7.0, "mean_absolute_difference_in_changes_between_members_as_percent_of_their_mean_size": 10.0}, "LDA against r²SCAN+rVV10": {"on_each_member's_sign": {"agree": 4, "disagree": 0}, "on_each_pair's_order": {"agree": 5, "disagree": 0, "too_close_to_tell": 1}, "mean_difference": 0.385, "mean_absolute_difference_as_percent_of_the_mean_size": 4.2, "mean_absolute_difference_in_changes_between_members_as_percent_of_their_mean_size": 6.7}, "HSE06 against r²SCAN+rVV10": {"on_each_member's_sign": {"agree": 4, "disagree": 0}, "on_each_pair's_order": {"agree": 4, "disagree": 0, "too_close_to_tell": 2}, "mean_difference": -0.0825, "mean_absolute_difference_as_percent_of_the_mean_size": 0.9, "mean_absolute_difference_in_changes_between_members_as_percent_of_their_mean_size": 45.6}}}, {"quantity": "the wurtzite phase's e33, in C/m²", "methods_and_checks": ["DFT, for one domain at 0 K, from structures that the learned potential PET-MAD proposed. Each functional has its own relaxations. Against measurements, the constants e of stress-free cells in r²SCAN+rVV10 had errors of −13 to +24% (14 values) in AlN and its alloys."], "members": [{"member": "n = 0 (Al48N48)", "r²SCAN+rVV10": 1.51, "r²SCAN": 1.46, "PBEsol": 1.59, "LDA": 1.64, "HSE06": 1.53}, {"member": "n = 1 (Al45Be3N47)", "r²SCAN+rVV10": 1.53, "r²SCAN": 1.48, "PBEsol": 1.61, "LDA": 1.67, "HSE06": 1.54}, {"member": "n = 2 (Al42Be6N46)", "r²SCAN+rVV10": 1.44, "r²SCAN": 1.39, "PBEsol": 1.52, "LDA": 1.58, "HSE06": 1.44}, {"member": "n = 3 (Al39Be9N45)", "r²SCAN+rVV10": 1.39, "r²SCAN": 1.34, "PBEsol": 1.47, "LDA": 1.52, "HSE06": 1.39}], "agreement": {"margin": 0.015, "all methods": {"on_each_member's_sign": {"agree": 4, "disagree": 0}, "on_each_pair's_order": {"agree": 5, "disagree": 0, "too_close_to_tell": 1}}, "r²SCAN against r²SCAN+rVV10": {"on_each_member's_sign": {"agree": 4, "disagree": 0}, "on_each_pair's_order": {"agree": 6, "disagree": 0}, "mean_difference": -0.05, "mean_absolute_difference_as_percent_of_the_mean_size": 3.4, "mean_absolute_difference_in_changes_between_members_as_percent_of_their_mean_size": 0.0}, "PBEsol against r²SCAN+rVV10": {"on_each_member's_sign": {"agree": 4, "disagree": 0}, "on_each_pair's_order": {"agree": 6, "disagree": 0}, "mean_difference": 0.08, "mean_absolute_difference_as_percent_of_the_mean_size": 5.5, "mean_absolute_difference_in_changes_between_members_as_percent_of_their_mean_size": 0.0}, "LDA against r²SCAN+rVV10": {"on_each_member's_sign": {"agree": 4, "disagree": 0}, "on_each_pair's_order": {"agree": 6, "disagree": 0}, "mean_difference": 0.135, "mean_absolute_difference_as_percent_of_the_mean_size": 9.2, "mean_absolute_difference_in_changes_between_members_as_percent_of_their_mean_size": 8.2}, "HSE06 against r²SCAN+rVV10": {"on_each_member's_sign": {"agree": 4, "disagree": 0}, "on_each_pair's_order": {"agree": 5, "disagree": 0, "too_close_to_tell": 1}, "mean_difference": 0.0075, "mean_absolute_difference_as_percent_of_the_mean_size": 0.5, "mean_absolute_difference_in_changes_between_members_as_percent_of_their_mean_size": 14.3}}}, {"quantity": "the wurtzite phase's d33 with its plane clamped, in pm/V", "methods_and_checks": ["DFT, for one domain at 0 K, from structures that the learned potential PET-MAD proposed. Each functional has its own relaxations. Against measurements, the constants d of stress-free cells in r²SCAN+rVV10 had errors of −22 to +28% (9 values) in AlN and its alloys."], "members": [{"member": "n = 0 (Al48N48)", "r²SCAN+rVV10": 3.92, "r²SCAN": 3.81, "PBEsol": 4.48, "LDA": 4.43, "HSE06": 4.02}, {"member": "n = 1 (Al45Be3N47)", "r²SCAN+rVV10": 4.29, "r²SCAN": 4.14, "PBEsol": 4.92, "LDA": 4.89, "HSE06": 4.34}, {"member": "n = 2 (Al42Be6N46)", "r²SCAN+rVV10": 4.17, "r²SCAN": 4.03, "PBEsol": 4.78, "LDA": 4.76, "HSE06": 4.2}, {"member": "n = 3 (Al39Be9N45)", "r²SCAN+rVV10": 4.27, "r²SCAN": 4.12, "PBEsol": 4.91, "LDA": 4.87, "HSE06": 4.29}], "agreement": {"margin": 0.05, "all methods": {"on_each_member's_sign": {"agree": 4, "disagree": 0}, "on_each_pair's_order": {"agree": 5, "disagree": 0, "too_close_to_tell": 1}}, "r²SCAN against r²SCAN+rVV10": {"on_each_member's_sign": {"agree": 4, "disagree": 0}, "on_each_pair's_order": {"agree": 5, "disagree": 0, "too_close_to_tell": 1}, "mean_difference": -0.137, "mean_absolute_difference_as_percent_of_the_mean_size": 3.3, "mean_absolute_difference_in_changes_between_members_as_percent_of_their_mean_size": 10.7}, "PBEsol against r²SCAN+rVV10": {"on_each_member's_sign": {"agree": 4, "disagree": 0}, "on_each_pair's_order": {"agree": 5, "disagree": 0, "too_close_to_tell": 1}, "mean_difference": 0.61, "mean_absolute_difference_as_percent_of_the_mean_size": 14.7, "mean_absolute_difference_in_changes_between_members_as_percent_of_their_mean_size": 21.5}, "LDA against r²SCAN+rVV10": {"on_each_member's_sign": {"agree": 4, "disagree": 0}, "on_each_pair's_order": {"agree": 5, "disagree": 0, "too_close_to_tell": 1}, "mean_difference": 0.575, "mean_absolute_difference_as_percent_of_the_mean_size": 13.8, "mean_absolute_difference_in_changes_between_members_as_percent_of_their_mean_size": 23.1}, "HSE06 against r²SCAN+rVV10": {"on_each_member's_sign": {"agree": 4, "disagree": 0}, "on_each_pair's_order": {"agree": 5, "disagree": 0, "too_close_to_tell": 1}, "mean_difference": 0.05, "mean_absolute_difference_as_percent_of_the_mean_size": 1.2, "mean_absolute_difference_in_changes_between_members_as_percent_of_their_mean_size": 21.5}}}, {"quantity": "the wurtzite phase's thickness coupling kt², in %", "methods_and_checks": ["DFT, for one domain at 0 K, from structures that the learned potential PET-MAD proposed. Each functional has its own relaxations. Against measurements, the coupling of stress-free cells in r²SCAN+rVV10 had errors of −4 to +94% (7 values) in AlN and its alloys."], "members": [{"member": "n = 0 (Al48N48)", "r²SCAN+rVV10": 6.8, "r²SCAN": 6.4, "PBEsol": 7.6, "LDA": 7.9, "HSE06": 7.1}, {"member": "n = 1 (Al45Be3N47)", "r²SCAN+rVV10": 7.3, "r²SCAN": 6.9, "PBEsol": 8.2, "LDA": 8.7, "HSE06": 7.5}, {"member": "n = 2 (Al42Be6N46)", "r²SCAN+rVV10": 6.8, "r²SCAN": 6.4, "PBEsol": 7.6, "LDA": 8.1, "HSE06": 6.9}, {"member": "n = 3 (Al39Be9N45)", "r²SCAN+rVV10": 6.8, "r²SCAN": 6.4, "PBEsol": 7.7, "LDA": 8.1, "HSE06": 7.0}], "agreement": {"margin": 0.15, "all methods": {"on_each_member's_sign": {"agree": 4, "disagree": 0}, "on_each_pair's_order": {"agree": 3, "disagree": 1, "too_close_to_tell": 2}}, "r²SCAN against r²SCAN+rVV10": {"on_each_member's_sign": {"agree": 4, "disagree": 0}, "on_each_pair's_order": {"agree": 3, "disagree": 0, "too_close_to_tell": 3}, "mean_difference": -0.4, "mean_absolute_difference_as_percent_of_the_mean_size": 5.8, "mean_absolute_difference_in_changes_between_members_as_percent_of_their_mean_size": 0.0}, "PBEsol against r²SCAN+rVV10": {"on_each_member's_sign": {"agree": 4, "disagree": 0}, "on_each_pair's_order": {"agree": 3, "disagree": 0, "too_close_to_tell": 3}, "mean_difference": 0.85, "mean_absolute_difference_as_percent_of_the_mean_size": 12.3, "mean_absolute_difference_in_changes_between_members_as_percent_of_their_mean_size": 26.7}, "LDA against r²SCAN+rVV10": {"on_each_member's_sign": {"agree": 4, "disagree": 0}, "on_each_pair's_order": {"agree": 3, "disagree": 0, "too_close_to_tell": 3}, "mean_difference": 1.27, "mean_absolute_difference_as_percent_of_the_mean_size": 18.4, "mean_absolute_difference_in_changes_between_members_as_percent_of_their_mean_size": 60.0}, "HSE06 against r²SCAN+rVV10": {"on_each_member's_sign": {"agree": 4, "disagree": 0}, "on_each_pair's_order": {"agree": 3, "disagree": 0, "too_close_to_tell": 3}, "mean_difference": 0.2, "mean_absolute_difference_as_percent_of_the_mean_size": 2.9, "mean_absolute_difference_in_changes_between_members_as_percent_of_their_mean_size": 40.0}}}, {"quantity": "the wurtzite phase's C33, in GPa", "methods_and_checks": ["DFT, for one domain at 0 K, from structures that the learned potential PET-MAD proposed. Each functional has its own relaxations. Against measurements, the stiffness of stress-free cells in r²SCAN+rVV10 had errors of −16 to +14% (19 values) in AlN and its alloys."], "members": [{"member": "n = 0 (Al48N48)", "r²SCAN+rVV10": 384.0, "r²SCAN": 384.0, "PBEsol": 354.0, "LDA": 371.0, "HSE06": 381.0}, {"member": "n = 1 (Al45Be3N47)", "r²SCAN+rVV10": 356.0, "r²SCAN": 356.0, "PBEsol": 327.0, "LDA": 343.0, "HSE06": 354.0}, {"member": "n = 2 (Al42Be6N46)", "r²SCAN+rVV10": 345.0, "r²SCAN": 345.0, "PBEsol": 318.0, "LDA": 332.0, "HSE06": 343.0}, {"member": "n = 3 (Al39Be9N45)", "r²SCAN+rVV10": 324.0, "r²SCAN": 325.0, "PBEsol": 299.0, "LDA": 312.0, "HSE06": 323.0}], "agreement": {"margin": 1.5, "all methods": {"on_each_member's_sign": {"agree": 4, "disagree": 0}, "on_each_pair's_order": {"agree": 6, "disagree": 0}}, "r²SCAN against r²SCAN+rVV10": {"on_each_member's_sign": {"agree": 4, "disagree": 0}, "on_each_pair's_order": {"agree": 6, "disagree": 0}, "mean_difference": 0.25, "mean_absolute_difference_as_percent_of_the_mean_size": 0.1, "mean_absolute_difference_in_changes_between_members_as_percent_of_their_mean_size": 1.6}, "PBEsol against r²SCAN+rVV10": {"on_each_member's_sign": {"agree": 4, "disagree": 0}, "on_each_pair's_order": {"agree": 6, "disagree": 0}, "mean_difference": -27.8, "mean_absolute_difference_as_percent_of_the_mean_size": 7.9, "mean_absolute_difference_in_changes_between_members_as_percent_of_their_mean_size": 8.9}, "LDA against r²SCAN+rVV10": {"on_each_member's_sign": {"agree": 4, "disagree": 0}, "on_each_pair's_order": {"agree": 6, "disagree": 0}, "mean_difference": -12.8, "mean_absolute_difference_as_percent_of_the_mean_size": 3.6, "mean_absolute_difference_in_changes_between_members_as_percent_of_their_mean_size": 1.6}, "HSE06 against r²SCAN+rVV10": {"on_each_member's_sign": {"agree": 4, "disagree": 0}, "on_each_pair's_order": {"agree": 6, "disagree": 0}, "mean_difference": -2.0, "mean_absolute_difference_as_percent_of_the_mean_size": 0.6, "mean_absolute_difference_in_changes_between_members_as_percent_of_their_mean_size": 3.1}}}]}